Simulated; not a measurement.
{"title": "Infrared bands before and after a step. Cl* + H* → HCl(g), at two bonded surface atoms (Si–Cl and Ge–H) on otherwise H-covered Si(110)", "sort": "recombinative desorption", "process": "epitaxy on Si from the vapour, or its doping, pretreatment or contamination", "equation": "Cl* + H* → HCl(g)", "surface": "H-covered Si(110): unreconstructed. Each dangling bond bears H, except at the reacting site. The site is two bonded surface atoms (Si and Ge), of which the first bears Cl and the second H. In the equation, * marks a group on the surface.", "series": [{"series": "recombinative desorption, as the reaction changes (crystal: Si; face: (110); cover of the other sites: H; site: two bonded surface atoms; site's atoms: Si and Ge)", "what_changes": "the reaction", "here": "Cl* + H* → HCl(g), at two bonded surface atoms (Si–Cl and Ge–H)"}, {"series": "recombinative desorption, as the site's atoms change (reaction: Cl* + H* → HCl(g); crystal: Si; face: (110); cover of the other sites: H; site: two bonded surface atoms)", "what_changes": "the site's atoms", "here": "at two bonded surface atoms (Si–Cl and Ge–H)"}, {"series": "recombinative desorption, as the face changes (reaction: Cl* + H* → HCl(g); crystal: Si; cover of the other sites: H; site's atoms: Si and Ge)", "what_changes": "the face", "here": "(110), at two bonded surface atoms (Si–Cl and Ge–H)"}, {"series": "recombinative desorption, as the site changes (reaction: Cl* + H* → HCl(g); crystal: Si; face: (110); cover of the other sites: H; site's atoms: Si and Ge)", "what_changes": "the site", "here": "at two bonded surface atoms (Si–Cl and Ge–H)"}], "method": {"structures": "The slab has 5 atomic layers, and was built at the bulk's r²SCAN+rVV10 lattice constants. Its lowest layer is held, as is the underside's ending of H. The top's reconstruction and cover were chosen, and weren't tested against others. A learned potential (or in a few steps a rule) proposed the step's product, and r²SCAN+rVV10 in our DFT code relaxed it and the surface before the step. Lower forms may exist. The periodic cell is 11.53 by 10.87 Å at 90°, with about 10 Å of vacuum along z. For this record each method relaxed all but the 24 held atoms again, in that same cell, by our quasi-Newton optimiser on VASP's forces, to 0.015 eV/Å unless a doubt says otherwise.", "dft": "Plane-wave PAW DFT in VASP 6.6.1, with a cutoff of 520 eV, a 2×2 mesh of k-points shifted from Γ by 0.5 and 0.5 of a step, Gaussian smearing of 0.02 eV, a dipole correction, and no spin unless a note says so. A value is r²SCAN+rVV10's unless it names another method.", "vibrations": "Each method's force constants are from central differences of its forces, at ±0.03 Å, or ±0.015 Å for an H on C, N, O, F or another H. Only the atoms whose positions are listed move: the added and the reacting groups, some other groups whose bond to H the step stretches, shortens or turns, and some of the atoms that hold them. The others are held in place, and atoms that a translation of the slab relates share their constants.", "bands": "A band gathers nearby modes with one assignment, and gives their summed intensity and their mean wavenumber, weighted by the intensities of r²SCAN+rVV10's modes. Another method's modes, and those with every moving H replaced by D, are matched by overlap, and left out where that is poor. Modes under 300 cm⁻¹ aren't given, nor the slab's own, nor most that are dark because like groups move out of phase. A band's coupling is the kinetic energy that the held neighbours would have as free masses, as a share of its own. It's stated from 4%, where the band is less sure, and the band is left out from 8%, or from 30% for a ligand's own motion. Some that are given still lie among the slab's own phonons, and would mix with them.", "assignments": "Our code makes the assignments, by each bond's share of the potential energy and the bends' kinetic energies. Shares are rough for bends, and for bonds in a ring or a bridge, so a name with a share under half is unsure too. “On” lists a group's bonded neighbours, and a dash says nothing of a bond's order. A force constant is the Cartesian one between the bond's two atoms, along the bond, and not a valence one.", "intensities": "An intensity is the usual double-harmonic one, per mole of cells, for only the named directions of the field. The normal one is from the slope of the whole cell's dipole, so it includes the slab's screening, and is that for a field in the vacuum. That slope is found from the forces in fields of ±0.1 V/Å. The in-plane one sums both directions, from PBEsol's Born charges by perturbation theory, with no dipole correction. These are rough on so few k-points, and what their sum misses zero by is taken off the slab's own heavy atoms. ", "anharmonicity": "“With anharmonicity” is an estimate for stretches of H, which takes each bond as a Morse oscillator whose exponent is from DFT's forces at ±0.06 Å, with one exponent for all of a carbon's H. It's rough for hydrogen-bonded groups."}, "known_errors": ["Against 31 measured bands of groups on semiconductors, r²SCAN+rVV10's wavenumbers (with anharmonicity for stretches of H, and otherwise harmonic) are a median 0.6% off, or 12 cm⁻¹, with 12 too high. 30 are within 6%, and the worst is 7% off. Of 23 differences of 20 cm⁻¹ or more between like bands, 23 have the right sign, and their median error is 30%. That passed our marks, which were a median of 2.5%, nine in ten within 6%, four signs in five, and differences to 50%.", "Intensities weren't checked on surfaces. In 21 measured bands of 8 small gases, r²SCAN+rVV10's are a median 18% off, and lie between 0.7 and 1.6 times the measured ones, which are themselves unsure by 10 to 20%.", "The former's intensities of over 10 km/mol changed by a median of under 1% (at most 87%).", "The former's intensities of over 10 km/mol changed by a median 3% (at most 25%).", "Wavenumbers are unscaled, and are for this one structure at rest, with its periodic images moving in phase. Overtones, Fermi resonances, line widths, temperature, other conformers and sites, and coupling to groups that are held are all left out."], "before_the_step": {"moving_atoms": "GeSi₄H₄Cl", "modes_given": "13 of 30", "bands": [{"assignment": "Si–H stretch of SiH on three Si", "at": "Si8 Si9", "modes": 2, "harmonic_per_cm": {"r²SCAN+rVV10": 2177, "rev-vdW-DF2": 2103, "PBEsol": 2106}, "with_anharmonicity_per_cm": 2099, "harmonic_with_D_per_cm": 1566, "bond_Å": {"r²SCAN+rVV10": 1.49, "rev-vdW-DF2": 1.503, "PBEsol": 1.505}, "force_constant_eV_per_Å2": 16.2}, {"assignment": "Si–H stretch of SiH on Ge and two Si", "at": "Si4", "modes": 1, "harmonic_per_cm": {"r²SCAN+rVV10": 2157, "rev-vdW-DF2": 2081, "PBEsol": 2093}, "with_anharmonicity_per_cm": 2077, "harmonic_with_D_per_cm": 1551, "bond_Å": {"r²SCAN+rVV10": 1.493, "rev-vdW-DF2": 1.506, "PBEsol": 1.507}, "force_constant_eV_per_Å2": 16.0}, {"assignment": "Ge–H stretch of GeH on three Si", "at": "Ge2", "modes": 1, "harmonic_per_cm": {"r²SCAN+rVV10": 2069, "rev-vdW-DF2": 1983, "PBEsol": 2010}, "with_anharmonicity_per_cm": 1989, "harmonic_with_D_per_cm": 1472, "normal_intensity_km_per_mol": {"r²SCAN+rVV10": 13, "rev-vdW-DF2": 12, "PBEsol": 9.9}, "in_plane_intensity_km_per_mol": {"PBEsol": 130}, "bond_Å": {"r²SCAN+rVV10": 1.54, "rev-vdW-DF2": 1.554, "PBEsol": 1.547}, "force_constant_eV_per_Å2": 14.9}, {"assignment": "bend of SiH on Ge and two Si", "at": "Si4", "modes": 2, "harmonic_per_cm": {"r²SCAN+rVV10": 628, "rev-vdW-DF2": 605, "PBEsol": 591}, "range_per_cm": [627, 631], "harmonic_with_D_per_cm": 473, "normal_intensity_km_per_mol": {"r²SCAN+rVV10": 1.4, "rev-vdW-DF2": 1.8, "PBEsol": 1.1}}, {"assignment": "bend of SiH on three Si", "at": "Si8 Si9", "modes": 4, "harmonic_per_cm": {"r²SCAN+rVV10": 624, "rev-vdW-DF2": 603, "PBEsol": 587}, "range_per_cm": [609, 642], "harmonic_with_D_per_cm": 465}, {"assignment": "bend of GeH on three Si", "at": "Ge2", "modes": 2, "harmonic_per_cm": {"r²SCAN+rVV10": 583, "rev-vdW-DF2": 560, "PBEsol": 552}, "range_per_cm": [571, 589], "harmonic_with_D_per_cm": 423, "normal_intensity_km_per_mol": {"r²SCAN+rVV10": 1.3, "rev-vdW-DF2": 1.2, "PBEsol": 1.0}}, {"assignment": "Si–Cl stretch of Cl on Si", "at": "Cl84", "modes": 1, "harmonic_per_cm": {"r²SCAN+rVV10": 509, "rev-vdW-DF2": 487, "PBEsol": 499}, "harmonic_with_D_per_cm": 514, "bond_Å": {"r²SCAN+rVV10": 2.087, "rev-vdW-DF2": 2.107, "PBEsol": 2.093}, "force_constant_eV_per_Å2": 12.8}], "agreement": "rev-vdW-DF2's wavenumbers lie a mean 3.8% below r²SCAN+rVV10's, and it agrees on the order of 8 of 8 pairs of bands 20 to 200 cm⁻¹ apart. PBEsol's wavenumbers lie a mean 4.0% below r²SCAN+rVV10's, and it agrees on the order of 8 of 8 pairs of bands 20 to 200 cm⁻¹ apart.", "positions_Å": "Ge2 3.83 1.35 13.64; Si4 1.89 2.73 13.63; Si5 5.79 2.68 13.60; Si8 3.83 6.82 13.63; Si9 7.70 6.83 13.63; H75 1.89 3.60 14.85; H78 3.79 5.97 14.85; H79 7.75 5.97 14.85; H83 3.85 0.46 14.89; Cl84 5.81 3.81 15.36"}, "after_the_step": {"moving_atoms": "Si₃H₃", "modes_given": "9 of 18", "bands": [{"assignment": "Si–H stretch of SiH on three Si", "at": "Si8 Si9", "modes": 2, "harmonic_per_cm": {"r²SCAN+rVV10": 2141, "rev-vdW-DF2": 2065, "PBEsol": 2081}, "with_anharmonicity_per_cm": 2061, "harmonic_with_D_per_cm": 1540, "bond_Å": {"r²SCAN+rVV10": 1.496, "rev-vdW-DF2": 1.509, "PBEsol": 1.509}, "force_constant_eV_per_Å2": 15.7}, {"assignment": "Si–H stretch of SiH on Ge and two Si", "at": "Si4", "modes": 1, "harmonic_per_cm": {"r²SCAN+rVV10": 2130, "rev-vdW-DF2": 2049, "PBEsol": 2064}, "with_anharmonicity_per_cm": 2049, "harmonic_with_D_per_cm": 1531, "bond_Å": {"r²SCAN+rVV10": 1.497, "rev-vdW-DF2": 1.511, "PBEsol": 1.512}, "force_constant_eV_per_Å2": 15.6}, {"assignment": "bend of SiH on three Si", "at": "Si8 Si9", "mixed_with": "bend of SiH on Ge and two Si (14%)", "modes": 4, "harmonic_per_cm": {"r²SCAN+rVV10": 625, "rev-vdW-DF2": 602, "PBEsol": 588}, "range_per_cm": [618, 634], "harmonic_with_D_per_cm": 467, "normal_intensity_km_per_mol": {"r²SCAN+rVV10": 2.0, "rev-vdW-DF2": 1.8, "PBEsol": 2.3}}, {"assignment": "bend of SiH on Ge and two Si", "at": "Si4", "share_percent": 69, "mixed_with": "bend of SiH on three Si (28%)", "modes": 2, "harmonic_per_cm": {"r²SCAN+rVV10": 615, "rev-vdW-DF2": 591, "PBEsol": 578}, "range_per_cm": [613, 638], "harmonic_with_D_per_cm": 455, "normal_intensity_km_per_mol": {"r²SCAN+rVV10": 1.7, "rev-vdW-DF2": 1.9, "PBEsol": 0.2}}], "agreement": "rev-vdW-DF2's wavenumbers lie a mean 3.7% below r²SCAN+rVV10's. PBEsol's wavenumbers lie a mean 4.5% below r²SCAN+rVV10's.", "positions_Å": "Si4 1.93 2.68 13.63; Si8 3.84 6.80 13.62; Si9 7.69 6.79 13.62; H75 1.85 3.59 14.81; H78 3.85 5.91 14.82; H79 7.68 5.91 14.83"}, "difference_spectrum": {"about": "r²SCAN+rVV10's harmonic spectrum of the moving groups alone, after the step less before, for a field along the normal, with Gaussian lines 20 cm⁻¹ wide at half height. These are its largest peaks above 950 cm⁻¹ that come from the bands given, each as the km/mol of one line of the same height. A band that only shifts makes a loss beside a gain, though one of the two can be too low or too weak to be listed. Gases aren't included. Nor are any groups that were held, whose intensities can change by as much or more, as an adsorbate screens or turns them.", "peaks": [{"per_cm": 2177, "mostly": "Si–H stretch of SiH on three Si"}, {"per_cm": 2140, "mostly": "Si–H stretch of SiH on three Si"}, {"per_cm": 2069, "loss": 13, "mostly": "Ge–H stretch of GeH on three Si"}], "held_groups": "By PBEsol's forces in fields of ±0.1 V/Å, and with each bond as a local mode, the held bonds' stretches' summed normal intensity goes from 46 to 48 km/mol for 7 Si–H."}, "run_times": ["r²SCAN+rVV10 relaxation in VASP, after a rough warm-up in PBEsol, 2 runs (82 to 84 atoms): 364 to 487 s each on 32 vCPUs (AMD EPYC).", "r²SCAN+rVV10 force constants and dipole derivatives by finite differences in VASP, after a rough warm-up in PBEsol, 5 runs (82 to 84 atoms): 1,841 to 5,862 s each on 32 vCPUs (AMD EPYC, Intel Xeon).", "r²SCAN+rVV10 forces in two fields along the normal in VASP, after a rough warm-up in PBEsol, 2 runs (82 to 84 atoms): 475 to 488 s each on 32 vCPUs (AMD EPYC).", "rev-vdW-DF2 relaxation in VASP, after a rough warm-up in PBEsol, 2 runs (82 to 84 atoms): 525 to 691 s each on 16 vCPUs (AMD EPYC).", "rev-vdW-DF2 force constants and dipole derivatives by finite differences in VASP, after a rough warm-up in PBEsol, 3 runs (82 to 84 atoms): 1,874 to 7,682 s each on 16 vCPUs (AMD EPYC, Intel Xeon).", "rev-vdW-DF2 forces in two fields along the normal in VASP, after a rough warm-up in PBEsol, 2 runs (82 to 84 atoms): 429 to 493 s each on 16 vCPUs (AMD EPYC).", "PBEsol relaxation in VASP, after a rough warm-up in PBEsol, 2 runs (82 to 84 atoms): 269 to 599 s each on 16 vCPUs (AMD EPYC).", "PBEsol force constants and dipole derivatives by finite differences in VASP, after a rough warm-up in PBEsol, 3 runs (82 to 84 atoms): 1,860 to 4,485 s each on 16 vCPUs (AMD EPYC, Intel Xeon).", "PBEsol Born charges by perturbation theory in VASP, after a rough warm-up in PBEsol, 2 runs (82 to 84 atoms): 1,117 to 1,804 s each on 16 vCPUs (AMD EPYC, Intel Xeon).", "PBEsol forces in two fields along the normal in VASP, after a rough warm-up in PBEsol, 2 runs (82 to 84 atoms): 232 to 351 s each on 16 vCPUs (AMD EPYC)."]}